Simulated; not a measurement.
{"formula": "VCo6Si", "space_group": "P4/mmm", "property": "magnetic ordering temperature, exchange couplings and magnons", "method": {"name": "r²SCAN linear response, with a classical Monte Carlo", "program": "The DFT code and UppASD 6.0.2"}, "notes": ["The spins are turned slightly, with all the electrons free to relax, and the energy is mapped on E = −Σ J e·e over pairs of unit vectors, so a positive J favours parallel spins.", "The Curie–Weiss temperature is much rougher than an ordering temperature, and can have the wrong sign where couplings compete.", "A coupling's neighbours are the number of such pairs that an atom of its first site has, on average.", "An element's sites are numbered as they come in the structure.", "The remaining notes are on the crystal's structure and ground state.", "r²SCAN puts the magnetic metals Cr, Fe and Co too low in energy beside many of their compounds, so one that has been made can seem unstable, most of all where that element is among its competing phases.", "r²SCAN can give a metal moments that are too large, or that the real one lacks, and can choose the wrong order."], "caution": "Some of these results are doubtful; see the notes after them.", "structure": {"cell": {"a": 4.942, "c": 3.557}, "sites": [["V", "1a", 0, 0, 0], ["Co", "2f", 0, 0.5, 0], ["Co", "4k", 0.2517, 0.2517, 0.5], ["Si", "1c", 0.5, 0.5, 0]], "relaxed_in": "r²SCAN", "starting_structure": "a calculated one from the Alexandria database"}, "values": {"curie_temperature_K": 768, "mean_field_temperature_K": 1130, "curie_weiss_temperature_K": -168, "model_keeps_the_order": true, "magnon_bandwidth_meV": 775, "spin_wave_stiffness_meV_Å2": 501, "exchange_stiffness_pJ_per_m": 16, "mean_spins_with_what_they_induce_μB": {"V": 1.45, "Co1": 1.29, "Co2": 1.45}, "chief_couplings": [{"pair": "Co2–Co2", "distance_Å": 2.45, "neighbours": 2, "spins": "parallel", "J_meV": 30.9}, {"pair": "Co2–Co2", "distance_Å": 2.49, "neighbours": 2, "spins": "parallel", "J_meV": 36.2}, {"pair": "Co2–Co2", "distance_Å": 3.47, "neighbours": 1, "spins": "parallel", "J_meV": -15.9}, {"pair": "V–Co1", "distance_Å": 2.47, "neighbours": 4, "spins": "opposed", "J_meV": -29.7}, {"pair": "Co1–Co2", "distance_Å": 2.49, "neighbours": 8, "spins": "parallel", "J_meV": 24.0}, {"pair": "V–Co2", "distance_Å": 2.5, "neighbours": 8, "spins": "opposed", "J_meV": -41.1}, {"pair": "Co1–Co1", "distance_Å": 3.49, "neighbours": 4, "spins": "parallel", "J_meV": -15.3}, {"pair": "V–V", "distance_Å": 3.56, "neighbours": 2, "spins": "parallel", "J_meV": -20.0}]}, "ground_state": {"method": "r²SCAN", "program": "dft", "energy_above_hull_meV_per_atom": 148, "magnetic_order": "ferrimagnetic"}, "notes_on_the_results": {"notes": ["In this calculation it is a metal.", "All of one atom's couplings add up to: V +509, Co1 +203, Co2 +247 meV. In such a sum each counts as positive where it favours this order. The model fades them out between 12 and 24 Å, and each sum is of the faded ones, though the chief couplings are given whole. In the model, parallel spins lie 155 meV per spin above this order, with the structure held.", "In the model this order is stable against every small turn, so no spiral, canting or other order lies lower.", "Couplings that oppose this order cancel 43% of those that favour it. The Monte Carlo's figure is sensitive to errors in that share. In a ferrimagnet the Curie–Weiss temperature describes only the susceptibility far above the transition, and says little about the transition itself.", "The magnons are from linear spin-wave theory without anisotropy. Their stiffness is the geometric mean of three principal values that run from 400 to 560 meV Å². The higher magnons would be broadened by the electrons' spin flips.", "The response is on a k-mesh of 1,024 points, with a smearing of 0.1 eV.", "A metal's distant couplings converge slowly. In our test on 142 metals of up to 16 atoms, by the force theorem, a k-mesh 1.5 times as fine, with the couplings faded out by 36 Å, changed the mean-field temperature by a median 1%. It changed those stiffnesses and magnon speeds that we would give as values by a median 3%, and one in ten by over 14%, and it reversed the order's stability against small turns in 9 of the metals."]}, "run_times": {"this_property": ["r²SCAN single point (8 atoms, 160 k-points, spin-polarised, light settings): 8 s on 4 vCPUs (AMD EPYC).", "r²SCAN single point with exchange couplings (8 atoms, 1,024 k-points, spin-polarised): 32 min on 4 vCPUs (Intel Xeon).", "UppASD, classical Heisenberg Monte Carlo temperature scan with the model's ground state and spin waves (7 spins and 16,408 couplings per cell, supercells of some thousands of spins): 17 min on 4 vCPUs (AMD EPYC).", "Together these used 3.3 vCPU-hours."]}}